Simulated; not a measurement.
{"formula": "LaO(NO3)", "space_group": "Pcca", "property": "large polarons", "method": {"name": "r²SCAN+rVV10, by Fröhlich's model and Feynman's solution of it, from the band masses, the Born charges and the vibrations at Γ, with the response to a field in r²SCAN", "program": "our DFT code", "known_error": "In our tests on six simple semiconductors and halides, the electrons' coupling lay within 20% of the value that follows from measurements in five (listed by Devreese, arXiv:cond-mat/0004497) and was half of it in CuCl (whose measured phonon we took from memory), and holes, edges of d or f bands and compounds of Pb, Bi or Po weren't tested."}, "notes": ["Masses are in electron masses, at the polar phonons' energy from each band edge, and α is the Fröhlich coupling. The model leaves out short-range forces, which can trap a carrier whatever its α.", "Here k is in the reciprocal vectors of the cell that is given.", "The remaining notes are on the crystal's structure and ground state.", "Only estimates put some other structures of this formula higher, so one may still be lower. They rest partly on a stored DFT result in VASP's r²SCAN+rVV10, shifted by a fit to the scale of our DFT code's r²SCAN+rVV10, and partly on a structure that a learned potential relaxed, and DFT didn't.", "The gap in r²SCAN+rVV10 is typically 20 to 30% too narrow, by our tests."], "caution": "Some of these results are doubtful; see the notes after them.", "values": {"electron_frohlich_coupling": null, "electron_polaron_binding_meV": null, "electron_polaron_mass_m_e": null, "hole_frohlich_coupling": 5.95, "hole_polaron_binding_meV": null, "hole_polaron_mass_m_e": null, "mean_longitudinal_polar_phonon_meV": 55}, "structure": {"cell": {"a": 5.818, "b": 9.024, "c": 5.817}, "sites": [["La", "4c", 0, 0.1353, 0.25], ["N", "4c", 0, 0.6287, 0.25], ["O", "4c", 0, 0.4954, 0.25], ["O", "4d", 0.25, 0, 0.0107], ["O", "8f", 0.1303, 0.2965, 0.8835]], "relaxed_in": "r²SCAN+rVV10", "starting_structure": "a guess, made by putting other elements into another crystal's structure, and relaxing or resizing it with learned potentials"}, "ground_state": {"method": "r²SCAN+rVV10", "program": "our DFT code", "energy_above_hull_meV_per_atom": 0, "magnetic_order": "none"}, "notes_on_the_results": {"notes": ["ε∞ is 3.47 and ε₀ is 10.6, and 1/ε∞ − 1/ε₀, as a mean over directions, is 0.194. The longitudinal polar modes that screen most lie between 22 and 159 meV. One mean stands for them only roughly.", "Electrons, at a point near k = (0.3, 0, 0): the conductivity mass is 8.2, and α uses ⟨√m⟩² = 11. Summed over the polar modes, α is 10.37, and with a mean phonon of 54 meV the length √(ħ/2mω) is 2.6 Å. The polaron is bound by 776 meV, and its mass is 2900. With the band's anisotropy, the coupling is taken to add to the polaron's mass as α = 12.55 would in a round band. By direction and band, the masses run from about 5.6 to 35 or more, so one mass stands for them only roughly. The polaron's binding and mass are unsure, since so strongly coupled a carrier may well trap itself and hop, which a large polaron's model doesn't describe. None of these numbers for the electrons counts as a value, since in r²SCAN+rVV10 another valley at a point near k = (0.16, 0.5, 0), or a flat stretch of the band, lies within 0.05 eV of their edge, and the model leaves that out.", "Holes, at a point near k = (0, 0.5, 0.13): the conductivity mass is 3.0, and α uses ⟨√m⟩² = 3.5. Summed over the polar modes, α is 5.95, and with a mean phonon of 55 meV the length √(ħ/2mω) is 4.5 Å. The polaron is bound by 367 meV, and its mass is 55. With the band's anisotropy, the coupling is taken to add to the polaron's mass as α = 7.31 would in a round band. By direction and band, the masses run from about 2.0 to 14 or more, so one mass stands for them only roughly. The polaron's binding and mass count as no value, since so strongly coupled a carrier may well trap itself and hop, which a large polaron's model doesn't describe. Another valley at a point near k = (0.48, 0, 0), 0.11 eV further from the gap, is left out."]}, "run_times": {"this_property": ["Our DFT code, r²SCAN+rVV10 finite-difference Γ-point phonons with their ground state (24 atoms, 36 k-points): 87 s on 16 vCPUs (AMD EPYC).", "Our DFT code, r²SCAN DFPT permittivity and Born charges with their ground state (24 atoms, 36 k-points, further k-points of its own for the field's response): 18 s on 16 vCPUs (AMD EPYC).", "Our DFT code, r²SCAN+rVV10 single point with band energies, 2 runs (24 atoms, 36 k-points): 15 s (bands at 106 k-points) and 16 s (bands at 98 k-points) on 16 vCPUs (AMD EPYC).", "Our DFT code, r²SCAN+rVV10 single point with band energies, 6 runs (24 atoms, 36 k-points): from 12 s (bands at 1 k-point) to 15 s (bands at 7 k-points) on 4 vCPUs (AMD EPYC), summing to 81 s.", "Together these used 42 vCPU-minutes."]}}